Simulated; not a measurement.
{"formula": "C4H3NO4S4", "space_group": "P2_1/c", "property": "relaxed structure and formation energy", "method": {"name": "r²SCAN+rVV10", "program": "dft", "known_error": "On molecular and organic crystals with hydrogen in our tests, none with a Hubbard U, it put 14 formation energies 0.1 eV per atom below their measured enthalpies, and made volumes 5% too small, on average. Its competing phases and elements may have used any of our builds. Put on one zero, their energies agreed within 0.13 meV per atom in nine of ten, but about one magnetic run in fifty ended in another state."}, "notes": ["The hull is built from a list of measured and predicted phases of these elements, in the same method. Most of those were relaxed by a learned potential and then loosely by DFT, which in a few left the potential's cell as it was.", "The cohesive energy is relative to free atoms, and not to free molecules.", "An organic compound can lie far above the hull and still keep, since its bonds change only over high barriers.", "The groups are judged by their atoms' distances, and leave out bonds to metals.", "A label such as C1 counts that element's sites, in the structure's order.", "The formation energy is relative to graphite, H₂ molecules, O₂ molecules, N₂ molecules and orthorhombic S₈.", "Our list of phases has no other structure of this formula, so none was compared."], "caution": "Some of these results are doubtful; see the notes after them.", "structure": {"cell": {"a": 6.689, "b": 16.054, "c": 7.478, "beta": 94.39}, "sites": [["C", "4e", 0.0065, 0.0366, 0.2448], ["C", "4e", 0.0279, 0.6793, 0.3205], ["C", "4e", 0.0889, 0.1094, 0.1646], ["C", "4e", 0.1722, 0.5525, 0.1817], ["H", "4e", -0.0011, 0.7424, 0.3617], ["H", "4e", 0.2709, 0.5107, 0.1173], ["H", "4e", 0.4489, 0.2166, 0.8347], ["O", "4e", 0.1637, 0.1388, 0.6616], ["O", "4e", 0.3231, 0.2402, 0.4817], ["O", "4e", 0.4378, 0.0955, 0.4849], ["O", "4e", 0.4888, 0.6807, 0.7563], ["N", "4e", 0.3304, 0.5073, 0.6236], ["S", "4e", 0.1575, 0.5495, 0.7302], ["S", "4e", 0.2319, 0.6548, 0.2101], ["S", "4e", 0.3108, 0.0893, 0.0727], ["S", "4e", 0.3488, 0.1618, 0.5835]], "relaxed_in": "r²SCAN+rVV10", "before_relaxation": {"source": "a measured one from the Crystallography Open Database", "space_group": "P2_1/c", "cell": {"a": 6.771, "b": 16.151, "c": 7.658, "beta": 93.33}, "sites": [["C", "4e", 0.0057, 0.0369, 0.2438], ["C", "4e", 0.0294, 0.6776, 0.3238], ["C", "4e", 0.0877, 0.1086, 0.1626], ["C", "4e", 0.1712, 0.5526, 0.1838], ["H", "4e", 0.0007, 0.7308, 0.3687], ["H", "4e", 0.2478, 0.5131, 0.1253], ["H", "4e", 0.4472, 0.2061, 0.817], ["O", "4e", 0.164, 0.1391, 0.6581], ["O", "4e", 0.3239, 0.24, 0.4854], ["O", "4e", 0.4338, 0.0978, 0.4848], ["O", "4e", 0.4979, 0.6809, 0.7629], ["N", "4e", 0.3287, 0.5075, 0.6259], ["S", "4e", 0.156, 0.549, 0.731], ["S", "4e", 0.2317, 0.6537, 0.2152], ["S", "4e", 0.3092, 0.0885, 0.0744], ["S", "4e", 0.3457, 0.1629, 0.5819]]}}, "values": {"formation_energy_eV_per_atom": -0.359, "energy_above_hull_meV_per_atom": 290, "cohesive_energy_eV_per_atom": 4.51, "band_gap_eV": 1.42, "gap_is_direct": false, "least_direct_gap_eV": 1.64, "density_g_per_cm3": 2.13, "volume_Å3_per_atom": 12.51, "magnetic_order": "none", "covalent_groups_of_non_metals_per_formula_unit": {"C4H2NS3": 1, "HSO4": 1}, "dimensions_of_bonding": 0, "is_polar": false, "nearest_neighbours_Å": {"H–O": 1.01, "C–H": 1.08, "C–C": 1.38, "O–S": 1.45, "N–S": 1.6, "C–S": 1.69}, "neighbours": {"C1 and C3": "2 C at 1.38 to 1.44 Å (113° apart) and 1 S at 1.71 to 1.72 Å", "C2 and C4": "1 H at 1.08 Å, 1 C at 1.38 Å and 1 S at 1.69 to 1.70 Å (C–C–S 109°)", "H1 and H2": "1 C at 1.08 Å", "H3": "1 O at 1.01 Å, facing 1 O at 1.59 Å (O–H···O 170°)", "O1, O2 and O3": "1 S at 1.45 to 1.47 Å", "O4": "1 H at 1.01 Å and 1 S at 1.58 Å", "N": "2 S at 1.60 Å (119° apart)", "S1 and S3": "1 N at 1.60 Å and 1 C at 1.71 to 1.72 Å (N–S–C 98°)", "S2": "2 C at 1.69 and 1.70 Å (95° apart)", "S4": "4 O at 1.45 to 1.58 Å"}, "lowest_mixture_of_other_formulas": [{"formula": "NH4HCO3", "space_group": "Pccn", "share_of_atoms": 0.312, "formation_energy_eV_per_atom": -0.965, "structure_is_from": "the Materials Project"}, {"formula": "S", "share_of_atoms": 0.25}, {"formula": "CO2", "space_group": "Pa-3", "share_of_atoms": 0.188, "formation_energy_eV_per_atom": -1.384, "structure_is_from": "the Materials Project"}, {"formula": "C3H3O3N3", "space_group": "C2/c", "share_of_atoms": 0.125, "formation_energy_eV_per_atom": -0.711, "structure_is_from": "the Materials Project"}, {"formula": "C", "share_of_atoms": 0.125}], "energy_above_that_mixture_meV_per_atom": 290}, "measured": ["Measured at 180 K: a = 6.771 Å, b = 16.151 Å, c = 7.658 Å and β = 93.33° (Alberola et al., Dalton Transactions, 2005; COD 7008811). The relaxed volume is 4.2% smaller. In the measured cell, the relaxed fractional coordinates put every atom but H within 0.08 Å of its measured place, and every H within 0.22 Å. A measured place of H is often rough, above all where it was found with X-rays, which hardly see H and put it too near the atom that it is bonded to.", "Measured: volume 13.06 Å³/atom (180 K, diffraction)."], "notes_on_the_results": {"notes": ["DFT reaches this structure both by itself and after a learned potential has taken the relaxation's first steps. No distortion of lower symmetry was looked for, except any that an order of spins or orbitals brings, so the crystal may be unstable against one.", "Through their 1 N, S1 and S3 each share a corner with 1 S (S–N–S 119°). Through its 4 O, S4 shares no corner. That count leaves out C.", "The strongest bonds, judged by their lengths, form separate C₄H₂NS₃ and HSO₄ groups, and the shortest contact between those is H–O at 1.59 Å. That joins two of one kind of part, and not parts of different kinds. Between atoms other than H it is O–O at 2.59 Å.", "The relaxed crystal is itself among the listed phases, and the Materials Project or the COD lists a sample in its space group.", "No moments survive from a start with parallel spins.", "The band gap is indirect, from a point near k = (0, 0.17, 0.44) to a point near k = (0.49, 0, −0.13). The least direct gap lies at a point near k = (0.49, 0.01, −0.41). Here k is in the reciprocal axes of the conventional cell.", "In our tests on crystals of molecules, so narrow a gap in r²SCAN+rVV10 was typically 25 to 40% narrower than HSE06's, which may itself be too narrow."]}, "run_times": {"relaxation_and_ground_state": ["The learned potential PET-MAD, first guess at the structure, which DFT may not use (64 atoms): 36 s on 4 vCPUs (AMD EPYC).", "r²SCAN+rVV10 single point, 2 runs (64 atoms, 12 k-points, spin-polarised): 20 to 22 s each on 16 vCPUs (Intel Xeon).", "r²SCAN+rVV10 relaxation, 4 runs (64 atoms): from 16 s (8 k-points, 9 steps) to 47 s (12 k-points, 11 steps) on 16 vCPUs (Intel Xeon), summing to 1.9 min.", "r²SCAN+rVV10 single point with band energies, 3 runs (64 atoms, 12 k-points): from 17 s (bands at 15 k-points) to 34 s (bands at 47 k-points) on 16 vCPUs (Intel Xeon), summing to 81 s.", "Together these used 66 vCPU-minutes."]}}